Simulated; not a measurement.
{"formula": "BaMgGe", "space_group": "P4/nmm", "property": "electron–phonon coupling and superconductivity", "method": {"name": "An attempt at harmonic phonons and their coupling to the electrons by linear response in r²SCAN, without spin–orbit coupling, and then at the isotropic Eliashberg equations, with an assumed μ* of 0.13, the conventional value (arXiv:cond-mat/9604124), which we take at the phonons' root mean square energy", "program": "dft"}, "notes": ["The DFT code relaxed the crystal again in r²SCAN, where its volume is the same. Linear response gave its harmonic phonons and their coupling to the electrons, on a mesh that stands for a supercell 12 Å wide. The electrons' smearing of 0.4 eV, with which the phonons were calculated, can hide a weak charge-density wave. For the sums over the Fermi surface, the phonons and their coupling were interpolated onto a much denser mesh."], "caution": "Some of these results are doubtful; see the notes after them.", "structure": {"origin_choice": 2, "cell": {"a": 4.675, "c": 7.899}, "sites": [["Ba", "2c", 0.25, 0.25, 0.3379], ["Mg", "2a", 0.75, 0.25, 0], ["Ge", "2c", 0.25, 0.25, 0.795]], "relaxed_in": "r²SCAN", "starting_structure": "a measured one from the Crystallography Open Database"}, "values": {"electron_phonon_coupling_lambda": null, "superconducting_temperature_K": null}, "ground_state": {"method": "r²SCAN", "program": "dft", "energy_above_hull_meV_per_atom": 0, "magnetic_order": "none"}, "notes_on_the_results": {"notes": ["No value is given. It is a semimetal or a poor metal, with a plasma energy of 1.2 eV in r²SCAN, whose few carriers depend too much on the functional and the mesh.", "The run's numbers follow all the same. They may be far off.", "Coupling: λ = 0.13, with 0.08 states per eV per atom at r²SCAN's Fermi level. The phonons that couple have a logarithmic mean of 12.8 meV and a root mean square of 15.7 meV, so λ⟨ω²⟩ = 33 meV². That product goes inversely as the mass of the atoms that move, so it weighs light atoms most, and compares the strength of scattering only between crystals of like masses. The highest phonon is 32.8 meV.", "Phonons under 14.0 meV give half of λ. By wavevector, the 6% of the zone that couples most strongly gives half. The three lowest of the 18 branches give 9%. By the atoms that move, Ba gives 0.04, Mg gives 0.02 and Ge gives 0.07.", "Transition: the isotropic Eliashberg equations give none down to 0.1 K with an assumed repulsion of μ* = 0.13, or even 0.10.", "The coupling makes the electrons 1 + λ = 1.13 times as heavy, and with that their heat capacity over the temperature is γ = 0.60 mJ/(mol K²) per formula unit. The bands alone give a plasma energy of E = 1.2 eV and a Fermi speed of v = 0.45 × 10⁶ m/s, in the mean over directions. With no isotropic transition, no gap, penetration depth or coherence length is given.", "With an eighth of the points on the mesh for the Fermi surface, λ comes out 4% lower. The full mesh's density of states is within 3% of the converged one. The phonons' own mesh wasn't refined. At q = (0, 0, 0.5), q = (0.5, 0, 0.5) and q = (0.5, 0.5, 0.5) in the reciprocal axes of the cell that is given, where a distortion would double the primitive cell, the phonons are merely interpolated, so an instability there could be missed.", "The remaining notes are on the crystal's structure and ground state.", "Learned potentials relaxed some other structures of this formula and put them higher, and DFT didn't calculate them, so one may still be lower."], "on_the_method": {"known_error": "In our tests on 39 superconductors it gave 0.3 to 5.5 times the measured transition temperature, and typically 1.3 times, on 20 its λ was typically 1.5 times the value inferred from experiment, and a few metals that hardly superconduct, or don't, got transitions of up to 12 K. Those runs had passed the checks that this one failed."}}, "run_times": {"this_property": ["r²SCAN single point, 2 runs (6 atoms): 6 s (75 k-points) and 11 s (512 k-points) on 4 vCPUs (Intel Xeon).", "r²SCAN relaxation (6 atoms, 216 k-points, 2 steps): 10 s on 4 vCPUs (Intel Xeon).", "r²SCAN DFPT electron–phonon coupling with its ground state, Boltzmann resistivity and Eliashberg equations (6 atoms, 216 k-points, 8-point q-mesh, 4,096-point fine k- and q-mesh): 24 min on 32 vCPUs (AMD EPYC).", "Together these used 13 vCPU-hours."]}}